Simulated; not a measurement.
{"material": "amorphous Ta₆₀Si₄₀ oxide", "nominal_atomic_percent": {"O": 69.7, "Si": 12.12, "Ta": 18.18}, "how_its_cells_were_made": "The learned potential PET-MAD-S 1.6 cooled 6 melts of about 99 atoms (starting temperature 4300 to 4500 K) at 96 to 99 K/ps, with its pressure corrected to DFT's, to 45% of their starting temperature, and then to 300 K in a few ps. VASP, in r²SCAN+rVV10 without spin, then relaxed each glass's atoms and volume at 0 K. Springs kept the hot anions from pairing. So fast a quench leaves more disorder than a real glass has, and the composition may really crystallise or unmix.", "cell": "Number 2 of 6. One cell's values scatter about the glass's.", "atoms_in_the_cell": {"O": 69, "Si": 12, "Ta": 18}, "structure": {"method": "A learned potential's quench, last relaxed in r²SCAN+rVV10 by our DFT code.", "cubic_cell_side_angstrom": 11.284, "positions_angstrom": {"O": [[6.08, 6.76, 11.08], [4.1, 7.48, 4.71], [6.34, 10.47, 9.97], [6.98, 4.71, 4.68], [9.52, 5.74, 8.86], [3.5, 7.65, 2.14], [8.28, 10.21, 6.82], [10.62, 11.28, 7.86], [4.61, 4.63, 0.63], [9.0, 6.42, 3.88], [4.11, 1.12, 6.05], [5.91, 0.2, 7.72], [0.6, 0.04, 1.59], [7.06, 6.57, 6.45], [4.65, 9.14, 0.4], [11.05, 3.85, 7.75], [2.6, 9.54, 9.02], [0.68, 10.98, 10.3], [5.06, 1.39, 0.19], [1.9, 6.04, 8.68], [5.95, 6.8, 3.17], [10.37, 1.94, 5.85], [1.63, 2.59, 5.28], [3.18, 0.86, 8.74], [3.74, 0.41, 2.62], [1.77, 11.16, 6.5], [2.89, 7.77, 6.96], [10.57, 5.41, 1.9], [4.32, 5.83, 9.18], [7.4, 4.18, 11.08], [5.76, 3.12, 2.94], [4.7, 3.37, 9.57], [7.33, 8.57, 4.85], [6.29, 11.04, 5.25], [8.95, 10.45, 9.77], [6.88, 5.35, 8.82], [7.51, 8.07, 9.08], [7.5, 1.5, 10.02], [2.04, 4.79, 1.21], [1.02, 1.64, 8.05], [0.36, 9.13, 8.1], [1.24, 0.47, 4.0], [2.26, 3.29, 10.15], [9.46, 7.76, 7.03], [3.79, 5.29, 3.12], [9.6, 3.02, 9.47], [8.6, 10.67, 4.17], [8.49, 1.46, 7.71], [10.16, 2.87, 0.71], [11.07, 9.85, 5.37], [4.93, 8.27, 9.06], [2.44, 1.2, 0.29], [8.29, 4.26, 2.57], [10.11, 1.38, 3.17], [2.86, 7.41, 10.79], [4.36, 9.74, 6.27], [10.44, 4.14, 4.13], [0.92, 2.77, 2.44], [3.46, 2.77, 2.11], [3.08, 3.6, 7.3], [7.49, 1.99, 1.43], [10.53, 9.32, 0.35], [7.83, 2.13, 4.06], [1.95, 9.37, 0.82], [2.27, 9.31, 4.74], [8.9, 11.17, 1.11], [6.41, 0.13, 2.66], [7.81, 8.9, 0.32], [0.03, 4.76, 10.44]], "Si": [[9.03, 9.93, 0.06], [4.31, 6.82, 3.25], [10.41, 4.44, 9.11], [3.24, 8.39, 0.72], [1.27, 10.52, 5.07], [7.19, 3.53, 3.6], [7.59, 10.1, 5.29], [0.61, 10.19, 0.46], [5.12, 11.17, 6.35], [3.52, 4.38, 1.8], [3.41, 8.58, 5.67], [9.55, 5.09, 3.14]], "Ta": [[11.21, 2.41, 4.22], [8.34, 0.68, 2.81], [5.28, 1.47, 2.06], [0.27, 4.16, 0.92], [3.65, 1.88, 10.24], [3.18, 7.7, 8.88], [1.29, 10.83, 8.56], [6.15, 8.71, 10.57], [5.79, 5.09, 10.39], [8.38, 2.65, 11.2], [2.94, 4.55, 8.9], [2.5, 1.88, 6.74], [10.28, 1.97, 7.72], [2.06, 1.16, 2.14], [7.53, 0.09, 8.76], [8.03, 6.67, 8.08], [7.23, 6.66, 4.58], [10.18, 9.45, 6.99]]}}, "density": {"method": "The volume that VASP's r²SCAN+rVV10 gave after the learned potential's quench.", "known_error": "It was 4% from the measured density (root mean square) in 45 oxide glasses and dense films.", "g_per_cm3": 5.43}, "thermal_conductivity": {"method": "Calculated by the harmonic theory of Allen and Feldman, in r²SCAN+rVV10 without spin, by our plane-wave PAW DFT code. That relaxed the cell's atoms again at its volume, to 0.003 eV/Å, and found its force constants by perturbation theory, at 500 eV and Γ. They were interpolated to 4×4×4 wavevectors, with the long-ranged forces of the Born charges. A mode's diffusivity sums its couplings to the others by the heat flux, and we gave that sum's delta function a Gaussian's standard deviation of 1.3 meV, which is four spacings of the lower half of the modes. The modes have Bose–Einstein statistics, and the structure is frozen at every temperature. Anharmonicity, the long free paths of sound waves, any electrons' heat and a film's interfaces are left out.", "known_error": "It usually reads low, and it failed its check on films. For about 55 bulk oxide glasses at room temperature, it gave a median 0.8 of the measured value, and 0.65 to 1.1 for eight in ten. About a quarter of those were measured as diffusivities, which we multiplied by our own heat capacities. For 19 oxide and nitride films the median was 0.8 too, but that range was 0.5 to 1.6, and it predicted the changes between one laboratory's films no better than assuming none. In–Zn and In–Ga–Zn oxides read 0.45 to 0.75, and no oxide of Hf or Zr could be checked. Other temperatures are nearly unchecked, and the cold values can be much lower still, as Si₃N₄'s was at 100 K.", "at_300_k_w_per_m_k": 0.591, "along_x_y_and_z_at_300_k_w_per_m_k": [0.631, 0.553, 0.588], "by_temperature_w_per_m_k": {"100 K": 0.305, "150 K": 0.409, "200 K": 0.486, "250 K": 0.545, "300 K": 0.591, "400 K": 0.656, "500 K": 0.697, "600 K": 0.723}}, "dielectric_response": {"method": "Perturbation theory in r²SCAN+rVV10 by our DFT code, on a shifted 2×2×2 mesh, with the ions' part from the harmonic modes at Γ. One soft mode can dominate that part in a cell.", "known_error": "These weren't themselves checked against measurements. In 356 oxide cells both constants were a median 2% above those of a method in VASP, whose static constant erred by about 25% against measured oxides. That one was 1.6 to 1.8 times too high for five of nine films with much La or Zr, and only 0.4 to 0.6 of the four highest measured constants, those of Nb₂O₅, SrTa₂O₆, LaLuO₃ and a bismuth borate.", "electronic_dielectric_constant": 3.34, "static_dielectric_constant": 11.4, "mean_born_charges_e": {"O": -2.15, "Si": 3.73, "Ta": 5.77}}, "run_times": ["r²SCAN+rVV10 relaxation, perturbation theory with a field and Allen–Feldman sums in our DFT code (99 atoms): 564 s on 16 vCPUs (AMD EPYC)."]}